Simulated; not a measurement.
{"formula": "Ba8Sr6Pt", "space_group": "R-3", "property": "orbital make-up of the electronic states", "method": {"name": "r²SCAN, with Löwdin's projections of the states", "program": "our DFT code", "known_error": "In our tests on 61 crystals, our DFT code and VASP agreed within 0.05 eV on a centre and 1 point on a share nine times in ten, but another choice of orbitals often changes a share by 10 to 60% of itself, and typically moves a centre by 0.1 eV, or by 0.3 for an early metal's d and 0.7 for a metal's p."}, "notes": ["Our DFT code projects the states on free atoms' orbitals, made orthogonal by Löwdin's method, and our own script averages over energy, so counts and shares are approximate.", "The values leave out spin–orbit coupling.", "The remaining notes are on the crystal's structure and ground state.", "r²SCAN can give a metal moments that are too large, or that the real one lacks, and can choose the wrong order."], "caution": "Some of these results are doubtful; see the notes after them.", "values": {"filled_shells": null, "shares_at_the_fermi_level_percent": null}, "structure": {"cell": {"a": 11.847, "c": 22.076}, "sites": [["Ba", "6c", 0, 0, 0.2556], ["Ba", "18f", 0.0456, 0.2336, 0.9183], ["Sr", "18f", 0.055, 0.2361, 0.4192], ["Pt", "3a", 0, 0, 0]], "relaxed_in": "r²SCAN", "starting_structure": "a calculated one from the Alexandria database"}, "ground_state": {"method": "r²SCAN", "program": "our DFT code", "energy_above_hull_meV_per_atom": 10, "magnetic_order": "ferromagnetic", "kind_of_order_is_decided_in_this_method": false}, "notes_on_the_results": {"notes": ["A run for this analysis departs from the ground state's: a moment differs by 1.29 μB. So one of the two isn't converged, or they are in different states. For that reason its figures, which follow, don't count as the crystal's values. Filled states per atom, of the shells that this analysis covers, with their centre, and in brackets their mean energies around the 10% and the 90% mark: Ba 5p, 6.0 electrons at −14.64 eV (−14.90 to −14.47); Pt 5d, 9.5 electrons at −3.26 eV (−3.31 to −3.18). Energies are from the Fermi level, and states are counted down to −12 eV, or −17 for Ba 5p. A shell may have gaps between its marks, and a little weight in a distant band can pull either one far out.", "A run for this analysis departs from the ground state's: a moment differs by 1.29 μB. So one of the two isn't converged, or they are in different states. For that reason its figures, which follow, don't count as the crystal's values. States at the Fermi level, per eV and per atom of each element: Ba 5d 0.803, Sr 4d 0.666 and Pt 5d 0.040. So the states there are 50% Ba 5d, 31% Sr 4d and 18% in other orbitals. The d shells of Ba and Sr are wide enough to take in part of their neighbours' states, so their shares can be too high. All the states, of both spins, per eV and atom: 0.851 at the Fermi level. Below it they average 1.031 over 0.3 eV and 0.855 over 1.5 eV, and above it 1.437 and 1.888. Within 1.5 eV of the Fermi level, and averaged over about 0.1 eV, that density is highest (2.41) at +0.45 eV. It is lowest (0.44) at the lower end of that range."]}, "run_times": {"this_property": ["Our DFT code, r²SCAN single point with density of states, 8 runs (15 atoms, 7×7×7 k-mesh for the density of states, spin-polarised): from 4.9 min (4×4×4 k-mesh) to 13 min (6×6×6 k-mesh) on 16 vCPUs (AMD EPYC), summing to 70 min.", "Of these, the runs added for the analysis of the shells (methods run: r²SCAN) used 9.3 vCPU-hours.", "Of these, the runs added for the analysis of the Fermi level (methods run: r²SCAN) used 9.5 vCPU-hours.", "A calculation may also rest on runs that weren't added for it."]}}